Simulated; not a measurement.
{"formula": "Sr3AgBi3", "space_group": "C2/m", "property": "relaxed structure and formation energy", "method": {"name": "r²SCAN+rVV10", "program": "our DFT code"}, "notes": ["A learned potential took the relaxation's first steps, and DFT finished it. No distortion of lower symmetry was looked for, except any that an order of spins or orbitals brings, so the crystal may be unstable against one.", "The hull is built from a list of measured and predicted phases of these elements, in the same method. Most of those were relaxed by a learned potential and then loosely by DFT, which in a few left the potential's cell as it was.", "In our tests the cohesive energies of 22 transition metals missed by 0.4 eV per atom on average, and a compound carries its elements' errors in proportion.", "Without spin–orbit coupling, which lowers free atoms of Tl, Pb, Bi and Po, the cohesive energy is too high.", "The states at the Fermi level are averaged over about 0.1 eV.", "A label such as Sr1 counts that element's sites, in the structure's order.", "The formation energy is relative to fcc Sr (ferromagnetic in r²SCAN+rVV10, unlike the real metal; the moments lower that metal by about 8 meV per Sr atom), fcc Ag and rhombohedral Bi.", "Our list of phases has no other structure of this formula, so none was compared."], "values": {"formation_energy_eV_per_atom": -0.819, "energy_above_hull_meV_per_atom": 70, "cohesive_energy_eV_per_atom": 3.2, "band_gap_eV": 0.0, "states_at_fermi_level_per_eV_per_atom": 0.11, "unenhanced_sommerfeld_coefficient_mJ_per_K2_per_mol_of_atoms": 0.26, "density_g_per_cm3": 7.12, "volume_Å3_per_atom": 33.26, "magnetic_order": "none", "formation_energy_with_spin_orbit_eV_per_atom": -0.808, "band_gap_with_spin_orbit_eV": 0.0, "states_at_fermi_level_with_spin_orbit_per_eV_per_atom": 0.19, "dimensions_of_bonding": 3, "is_polar": false, "nearest_neighbours_Å": {"Ag–Bi": 2.87, "Bi–Bi": 3.21, "Sr–Bi": 3.31, "Sr–Ag": 3.32}, "neighbours": {"Sr1": "4 Ag (2 at 3.32, 1 at 3.89 and 1 at 3.97 Å), 7 Bi at 3.46 to 3.72 Å and 2 Sr at 3.77 and 4.07 Å", "Sr2": "7 Bi at 3.39 to 3.75 Å and 4 Sr (1 at 3.66, 1 at 4.14 and 2 at 4.29 Å)", "Sr3": "6 Bi at 3.31 to 3.63 Å, 2 Ag at 3.57 Å and 4 Sr (1 at 4.07, 1 at 4.14 and 2 at 4.29 Å)", "Ag": "4 Bi (2 at 2.87, 1 at 3.02 and 1 at 3.14 Å) and 6 Sr at 3.32 to 3.97 Å", "Bi1": "1 Bi at 3.21 Å and 7 Sr at 3.36 to 3.75 Å", "Bi2": "3 Ag (2 at 2.87 and 1 at 3.14 Å) and 6 Sr at 3.31 to 3.72 Å", "Bi3": "1 Ag at 3.02 Å, 1 Bi at 3.21 Å and 7 Sr at 3.46 to 3.63 Å"}, "lowest_mixture_of_other_formulas": [{"formula": "Sr11Bi10", "space_group": "I4/mmm", "share_of_atoms": 0.462, "formation_energy_eV_per_atom": -1.06, "structure_is_from": "the Materials Project"}, {"formula": "SrAgBi", "space_group": "P6_3/mmc", "share_of_atoms": 0.429, "formation_energy_eV_per_atom": -0.714, "structure_is_from": "the Materials Project"}, {"formula": "Sr2Bi3", "space_group": "Pnna", "share_of_atoms": 0.11, "formation_energy_eV_per_atom": -0.855, "structure_is_from": "the Materials Project"}], "energy_above_that_mixture_meV_per_atom": 70}, "structure": {"cell": {"a": 12.525, "b": 4.802, "c": 15.942, "beta": 103.76}, "sites": [["Sr", "4i", 0.0469, 0, 0.3959], ["Sr", "4i", 0.0776, 0, 0.9162], ["Sr", "4i", 0.2448, 0, 0.2274], ["Ag", "4i", 0.2724, 0, 0.6107], ["Bi", "4i", 0.3489, 0, 0.9193], ["Bi", "4i", 0.3523, 0, 0.4381], ["Bi", "4i", 0.4694, 0, 0.7626]], "relaxed_in": "r²SCAN+rVV10", "before_relaxation": {"source": "a calculated one from the Alexandria database", "space_group": "C2/m", "cell": {"a": 12.695, "b": 4.868, "c": 16.137, "beta": 103.92}, "sites": [["Sr", "4i", 0.0476, 0, 0.3947], ["Sr", "4i", 0.0789, 0, 0.916], ["Sr", "4i", 0.2439, 0, 0.2266], ["Ag", "4i", 0.2717, 0, 0.6116], ["Bi", "4i", 0.3503, 0, 0.9205], ["Bi", "4i", 0.3535, 0, 0.4389], ["Bi", "4i", 0.4701, 0, 0.7629]]}}, "notes_on_the_results": {"notes": ["The values with spin–orbit coupling rest on a further run, with no atom moved. All the others leave it out. In our tests on six compounds, our DFT code and VASP differed by 0.01 eV per atom on average in the coupling's effect on the formation energy. The coupling's change in the states at the Fermi level is only rough, above all near a band's edge, since its tetrahedra aren't corrected for the bands' curvature. The states vary steeply with energy near the Fermi level, so their average can be far from the density at that level itself.", "No moments survive from a start with parallel spins.", "It has no gap, as the valence and conduction bands overlap, by at least 0.60 eV.", "With spin–orbit coupling it has no gap, as the valence and conduction bands overlap by at least 0.40 eV. Without it there is none, as they overlap by at least 0.60 eV. The two overlaps come from different k-points, so a change in them needn't all be the coupling's."], "on_the_method": {"known_error": "On compounds with a large volume per atom in our tests, it missed measured formation enthalpies by 0.06 eV per atom and volumes by 1.7% on average. Its competing phases and elements may have used any of our builds. Put on one zero, their energies agreed within 0.13 meV per atom in nine of ten, but about one magnetic run in fifty ended in another state."}}, "run_times": {"relaxation_and_ground_state": ["The learned potential PET-MAD, first guess at the structure, which DFT may not use (14 atoms): 13 s on 4 vCPUs (AMD EPYC).", "Our DFT code, r²SCAN+rVV10 single point (14 atoms, 25 k-points, spin-polarised): 24 s on 4 vCPUs (Intel Xeon).", "Our DFT code, r²SCAN+rVV10 single point, 3 runs (14 atoms): from 8 s (80 k-points, light settings) to 30 s (200 k-points) on 16 vCPUs, summing to 54 s.", "Our DFT code, r²SCAN+rVV10 relaxation (14 atoms, 108 k-points, 8 steps): 48 s on 16 vCPUs (Intel Xeon).", "Our DFT code, r²SCAN+rVV10 single point with band energies, 3 runs (14 atoms, 120 k-points): from 19 s (bands at 20 k-points) to 42 s (bands at 144 k-points) on 16 vCPUs (Intel Xeon), summing to 81 s.", "Our DFT code, r²SCAN+rVV10 single point with density of states (14 atoms, 54 k-points, 432-point k-mesh for the density of states): 24 s on 16 vCPUs (Intel Xeon).", "Our DFT code, r²SCAN+rVV10+SOC single point with density of states (14 atoms, 54 k-points, 432-point k-mesh for the density of states): 1.9 min on 16 vCPUs (Intel Xeon).", "Our DFT code, r²SCAN+rVV10+SOC single point with band energies (14 atoms, 54 k-points, bands at 12 k-points): 1.7 min on 16 vCPUs (Intel Xeon).", "Together these used 1.9 vCPU-hours."]}}